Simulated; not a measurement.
{"step": "RuO3(OH)* + H* → RuO3* + H2O*", "face": "Ru(10-11)", "about": "Part of a network of reactions for the thermal atomic layer deposition of Ru on itself. The slab was cut from the crystal at rev-vdW-DF2's lattice (a = 2.711, c = 4.276 Å), and is 6.5 Å thick, with its lowest 50% of atoms held. In rev-vdW-DF2 its surface energy is 10% above that of the lowest face that was tried, (0001). In rev-vdW-DF2's tests of this slab with Cl, CO and an adatom, a finer k-mesh than the energies' moved an energy of adsorption by up to 0.02 eV (1.0%), a wider cell (where the site was the same) by 0.008 eV (0.4%), and more held layers by 0.09 eV (4.8%), where the percentages are of those energies' mean size.", "method": "Plane-wave PAW DFT in our DFT code. rev-vdW-DF2 made the structures and vibrations, from starts that learned potentials proposed, and r²SCAN+rVV10, optB88-vdW and RPBE are single points on those structures. optB88-vdW is close kin to rev-vdW-DF2, so their agreement shows little, and RPBE has no dispersion, so it binds large fragments too weakly. A star marks what is adsorbed. Each fragment is alone in its cell on a clean face, where a film that grows is crowded and rough. Energies are electronic, with no zero-point energy unless they say so. The slab is Ru56, with its lowest 28 atoms held, in a cell of 0.93 nm² by 22.5 Å, with a dipole correction. Its k-mesh is 2×2 shifted for structures and 3×3 for energies, which are extrapolated from a Gaussian smearing of 0.2 eV. Each energy had a search for lower electronic states. rev-vdW-DF2's also tested for a magnet, and the other methods have spin only where it found one. Wavenumbers are with the slab held still, so by the reduced mass the stretch of a bond to one of its atoms is too low, by up to about half where that atom is much the lighter. Reactants and products are each at their lowest found, and apart, from runs that aren't among those timed here. Atoms count as bonded within 1.22 times the sum of their covalent radii plus 0.1 Å, and hollows of different stacking aren't told apart.", "search": "The learned potential PET-MAD began 36 scans and 80 guesses with the bonds half made, and refined the lowest, which it also tried at 24 other places. Another learned potential climbed from 32 copies of the lowest tops. A second search began from a low pose of RuO3(OH)* that DFT had relaxed. DFT tried 2 of the lowest paths, and a lower one may exist. Moves between sites and conformers are taken to be faster than the step. One calculator jumped between all these structures, which is the likely cause of any warning on its trajectory's energy.", "known_errors": ["Against 15 barriers of small molecules on Ru, Rh, Ir and NiAl, derived from measurements (three are those of functionals that match molecular beams, one of them RPBE), the mean absolute error was 0.41 eV (46% of the mean size) in rev-vdW-DF2, 0.50 (55%) in r²SCAN+rVV10, 0.35 (39%) in optB88-vdW and 0.16 (18%) in RPBE. On average rev-vdW-DF2 put the 7 from the gas 0.56 eV (77%) too low, the 5 splittings on the surface 0.29 eV (31%) too low and the 3 recombinations 0.28 eV (22%) too high. In rev-vdW-DF2, 29 differences between them of over 0.2 eV (0.87 on average) were 58% off, and 86% had the right sign. So rev-vdW-DF2 missed our pass mark (0.2 eV and 25%, with differences under 50% off and 85% right in sign). RPBE met it. Trends between faces are barely tested. No measured case had a halogen, a precursor or a large ligand, or was on Mo or a silicide.", "In all 26 whole reactions that were checked against tabulated enthalpies (of metal halides, carbonyls and RuO₄), all four methods put the way from the gaseous precursor to the film too far uphill, by a mean 1.6 to 1.9 eV a molecule (47% to 57% of the mean size). Their spread doesn't show this error, and how it's shared among the steps is unknown.", "A random 162 steps were searched again on PET-MAD alone, about three times as hard and from another seed. In rev-vdW-DF2 its top was over 0.1 eV lower (about 14% of a typical barrier) in 24, and that much higher in 11. Only 10 of the lower ones were converged saddles that lead to the products, and those were at most 0.5 eV lower.", "As a test of the program alone, VASP made r²SCAN+rVV10 single points on the same structures for 1099 steps of smaller fragments without spin. Its barriers differed from our DFT code's by a mean 0.004 eV (0.6% of their mean size), and by at most 0.03."], "outcome": "The top is a saddle that was converged on DFT's forces, with a negative curvature along its mode. DFT relaxations from its two sides gave the structures before and after it. Those could stop at 0.05 eV/Å, so either may be a shelf and no true minimum. It's the highest point of a path of several stages, not all of which DFT followed.", "top_above_the_reactants_eV": {"rev-vdW-DF2": 1.16, "r²SCAN+rVV10": 1.31, "optB88-vdW": 1.14, "RPBE": 1.19, "range": "0.17 eV, 14% of their mean size (0.17 eV without RPBE)"}, "reaction_energy_eV": {"rev-vdW-DF2": 0.67, "r²SCAN+rVV10": 0.76, "optB88-vdW": 0.69, "RPBE": 0.56, "range": "0.20 eV, 30% of their mean size (0.09 eV without RPBE)", "signs": "agree"}, "rates": {"about": "By transition-state theory, at kT/h over the highest in free energy of the top and the two sides, with no tunnelling, diffusion or count of equivalent paths. Where two fragments meet, a constant is per site, and is to be multiplied by both coverages. The adsorbate's atoms vibrate harmonically on a rigid slab, with imaginary modes and those under 50 cm⁻¹ raised to that, which understates the entropy of what is loosely bound.", "°C": [200, 300, 400], "forward": {"rev-vdW-DF2_zero_point_change_to_the_top_eV": -0.08, "rev-vdW-DF2_prefactor_over_the_top_at_300_°C_per_s": "8.0e+12", "log10_rate_constant_per_s": {"rev-vdW-DF2": [1.3, 3.4, 4.9], "r²SCAN+rVV10": [-0.3, 2.0, 3.7], "optB88-vdW": [1.5, 3.6, 5.0], "RPBE": [1.0, 3.1, 4.6], "range": [1.8, 1.6, 1.3], "range_without_RPBE": [1.8, 1.6, 1.3]}}, "backward": {"rev-vdW-DF2_zero_point_change_to_the_top_eV": -0.18, "rev-vdW-DF2_prefactor_over_the_top_at_300_°C_per_s": "4.5e+11", "log10_rate_constant_per_s": {"rev-vdW-DF2": [8.3, 8.9, 9.3], "r²SCAN+rVV10": [7.7, 8.3, 8.8], "optB88-vdW": [8.8, 9.3, 9.6], "RPBE": [6.8, 7.7, 8.3], "range": [2.0, 1.6, 1.3], "range_without_RPBE": [1.1, 1.0, 0.8]}}}, "in_rev-vdW-DF2": {"apart": {"RuO3(OH)*": "Ru to 4 Ru; O to 1 Ru (×2); O to 3 Ru; O to 2 Ru", "H*": "H to 3 Ru", "RuO3*": "Ru to 4 Ru; O to 2 Ru (×3)", "H2O*": "O to 1 Ru"}, "along_the_path": {"before": {"eV_against_the_top_on_the_structures_mesh": -0.8, "parting_Ru1–O2_Å": 1.91, "forming_O2–H7_Å": 3.62, "bonded": "Ru to 3 Ru; O to 2 Ru (×3); H to 3 Ru"}, "top": {"eV_against_the_top_on_the_structures_mesh": 0.0, "parting_Ru1–O2_Å": 1.99, "forming_O2–H7_Å": 1.49, "bonded": "Ru to 3 Ru; O to 2 Ru (×3); H to 1 Ru"}, "after": {"eV_against_the_top_on_the_structures_mesh": -0.63, "parting_Ru1–O2_Å": 2.17, "forming_O2–H7_Å": 0.99, "bonded": "Ru to 3 Ru; O to 2 Ru (×3)"}}, "at_the_top": {"bonds_to_the_slab_Å": {"Ru1–Ru(s)": [2.51, 2.51, 2.57], "O4–Ru(s)": [2.0, 2.05], "O5–Ru(s)": [1.98, 2.03], "O6–Ru(s)": [2.02, 2.05], "H7–Ru(s)": [1.78]}, "own_bonds_Å": {"Ru1–O2": 1.99, "O2–H3": 0.98, "Ru1–O4": 1.98, "Ru1–O5": 2.05, "Ru1–O6": 2.13}, "bader_charge_e": -1.84, "bader_charges_e": {"Ru1": 1.07, "O2": -0.97, "H3": 0.55, "O4": -0.87, "O5": -0.86, "O6": -0.88, "H7": 0.11}, "work_function_eV": {"clean": 5.2, "with_it": 5.3}, "d_band_centre_of_the_bonded_atoms_when_clean_eV": -1.38, "largest_move_of_a_slab_atom_Å": 0.13, "wavenumbers_cm-1": "803i 113 131 152 208 231 250 259 297 328 430 442 449 476 491 499 548 667 801 911 3576", "structure_Å": "Ru1 0.00 0.00 1.75; O2 1.05 -1.38 2.72; H3 1.97 -1.09 2.91; O4 -1.38 1.37 1.37; O5 -1.48 -1.38 1.42; O6 1.74 1.21 1.60; H7 1.24 -2.30 1.55; Ru(s) -0.33 1.35 -0.34; Ru(s) -0.26 -1.55 -0.20; Ru(s) 1.94 -0.11 0.07; Ru(s) -2.99 1.30 0.11; Ru(s) -2.99 -1.47 0.13; Ru(s) 1.92 2.62 0.13; Ru(s) 1.97 -2.85 0.02"}}, "run_times": ["a search for a fragment's poses with the learned potential PET-MAD (62 atoms): 348 s on 16 vCPUs (Intel Xeon).", "a search for a step's saddles with the learned potential PET-MAD, 2 runs (63 atoms): 2,332 to 3,593 s each on 16 vCPUs (AMD EPYC).", "rev-vdW-DF2 search for a saddle and its ends in our DFT code, with the learned potential PET-MAD choosing the steps, 3 runs (63 atoms): 487 to 1,827 s each on 16 vCPUs (AMD EPYC, Intel Xeon).", "rev-vdW-DF2 relaxation of a slab in our DFT code (56 atoms): 27 s on 16 vCPUs (AMD EPYC).", "rev-vdW-DF2 single point on a slab in our DFT code, with a search for lower electronic states, 3 runs (56 to 63 atoms): 19 to 707 s each on 16 vCPUs (AMD EPYC, Intel Xeon).", "r²SCAN+rVV10 single point on a slab in our DFT code, with a search for lower electronic states, 2 runs (56 to 63 atoms): 103 to 134 s each on 16 vCPUs (AMD EPYC).", "optB88-vdW single point on a slab in our DFT code, with a search for lower electronic states, 2 runs (56 to 63 atoms): 45 to 63 s each on 16 vCPUs (AMD EPYC).", "RPBE single point on a slab in our DFT code, with a search for lower electronic states, 2 runs (56 to 63 atoms): 46 to 65 s each on 16 vCPUs (Intel Xeon).", "searches for saddles and their ends with a learned potential, and not DFT (63 atoms): 24 s on one shared H100.", "rev-vdW-DF2 force constants of an adsorbate by finite differences in our DFT code, 2 runs (63 atoms): 182 to 398 s each on 16 vCPUs (AMD EPYC, Intel Xeon)."]}